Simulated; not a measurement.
{"formula": "AgGaO2", "space_group": "R-3m", "property": "band gap's change with temperature", "method": {"name": "the non-adiabatic theory of Allen, Heine and Cardona, with r²SCAN's electrons and harmonic phonons from displaced atoms in a supercell, and a learned potential's thermal expansion", "program": "VASP 6.6.1, with our DFT code for the Born charges, the electronic permittivity and the expansion's effect on the gap; UPET 0.3.1 for the learned potentials; phonopy 4.13.0 to test the phonons; and our own scripts for the force constants, the longest polar waves, Fröhlich's estimate and the expansion", "known_error": "In our tests on tetrahedral group IV, III–V and II–VI semiconductors, 12 slopes near 300 K were typically 12% off measurement, mostly too gentle, and 15 zero-point shifts 40% off (most against the values in Miglio et al., arXiv:2011.12765), mostly too large in size, but other crystals may err far more: in LiH the method missed nearly all of the gap's measured fall from 0 to 300 K."}, "notes": ["Each shift, and each change of the cell, is from the static crystal, whose atoms are at rest. A band edge's shift is positive upward in energy. The edges' wave vectors are the ground state's, and a real or warm crystal may order its valleys otherwise. Excitons, spin–orbit coupling and the phonons' anharmonicity are left out.", "The thermal expansion is by the quasi-harmonic approximation to first order, in the learned potential PET-OMAD, on a structure that the potential relaxed and DFT didn't. Its strains are put on the cell that is given, and DFT gives their effect on the gap.", "Such potentials' expansions are typically 10 to 20% off measurement, and sometimes far more, and they often err on which axis expands more.", "The phonons were calculated in one supercell, of 128 atoms and with one wave vector for its electrons, and interpolated to a mesh of 28×28×28, with a correction for longer polar waves.", "A broadening of the levels by 20 meV leaves the polar phonons' part of the slope unsure by about 20%, and usually too steep.", "The real gap of some compounds of Ag widens with warming. If this is such a crystal, even the slope's sign may be wrong. After our tests, and with our DFT code, this method gave PbTe +0.03 meV/K in all and −0.08 at a fixed lattice, against a measured +0.3 to +0.5 (quoted in arXiv:1809.02643).", "Fröhlich's binding, αħω, is what the field of the polar phonons alone would give a carrier at its band edge, and is only for comparison. Its mass is the square of the mean of √m over directions and over the edge's bands, a polar phonon's energy from the edge.", "A band edge's k is in the reciprocal vectors of the cell that is given.", "The gap at 300 K is the ground state's gap plus the shift, so it has that gap's error.", "The remaining notes are on the crystal's structure and ground state.", "r²SCAN puts Cu's and Ag's filled d levels too high, so such a compound's gap is typically 0.8 to 1.5 eV too narrow, and can close."], "structure": {"cell": {"a": 2.984, "c": 18.626}, "sites": [["Ag", "3a", 0, 0, 0], ["Ga", "3b", 0, 0, 0.5], ["O", "6c", 0, 0, 0.1128]], "relaxed_in": "r²SCAN", "starting_structure": "a calculated one from the Open Quantum Materials Database"}, "values": {"slope_at_300_K_meV_per_K": -0.3, "zero_point_shift_meV": -197, "shift_at_300_K_meV": -242, "change_from_0_to_300_K_meV": -45, "band_gap_at_300_K_in_r²SCAN_eV": 0.85, "by_vibrations_at_a_fixed_lattice": {"slope_at_300_K_meV_per_K": -0.23, "zero_point_shift_meV": -171, "shift_at_300_K_meV": -204}, "by_thermal_expansion": {"slope_at_300_K_meV_per_K": -0.07, "zero_point_shift_meV": -27, "shift_at_300_K_meV": -37}, "valence_edge_at_a_fixed_lattice": {"at": "the zone-boundary point k = (0, 0.5, 1)", "slope_at_300_K_meV_per_K": 0.02, "zero_point_shift_meV": 91, "shift_at_300_K_meV": 82}, "conduction_edge_at_a_fixed_lattice": {"at": "Γ", "slope_at_300_K_meV_per_K": -0.22, "zero_point_shift_meV": -80, "shift_at_300_K_meV": -122}, "frohlich_coupling": {"hole": 1.5, "electron": 0.75}, "frohlich_binding_meV": {"hole": 94, "electron": 48}, "frohlich_mass_m_e": {"hole": 1.4, "electron": 0.37}, "mean_electronic_permittivity": 5.6, "mean_static_permittivity": 10.4, "mean_polar_phonon_meV": 64, "mean_phonon_meV": 41, "rms_displacement_along_one_axis_pm": {"O": {"0 K": 5.1, "300 K": 7.4}, "Ga": {"0 K": 3.6, "300 K": 6.8}, "Ag": {"0 K": 3.9, "300 K": 8.9}}, "volume_change_in_a_learned_potential_percent": {"0 K": 0.79, "300 K": 1.26}, "axes_change_at_300_K_in_a_learned_potential_percent": {"a": 0.48, "c": 0.3}}, "measured": ["Measured: band gap 2.5 eV (3-layer polytype, powder, diffuse reflectance).", "Measured: band gap 2.38 eV (α, delafossite).", "Measured: optical gap 2.4 eV (powder, optical onset)."], "ground_state": {"method": "r²SCAN", "program": "our DFT code", "energy_above_hull_meV_per_atom": 0, "band_gap_eV": 1.1, "magnetic_order": "none"}, "notes_on_the_results": {"notes": ["A second learned potential, PET-MAD, gives its own expansion, likewise of a structure that it relaxed, which moves the gap by −27 meV at 0 K and −38 meV at 300 K, with a slope of −0.073 meV/K.", "Halving that mesh moves the shifts at 0 and 300 K by 11 and 8 meV, and the slope by 0.02 meV/K.", "In VASP's runs for the vibrations, the gap between the wave vectors of the ground state's edges is 1.08 eV before any shift."]}, "run_times": {"this_property": ["Our DFT code, r²SCAN single point, 8 runs (4 atoms): from 2 s (800 k-points) to 3 s (432 k-points) on 4 vCPUs (AMD EPYC), summing to 17 s.", "Our DFT code, r²SCAN DFPT permittivity and Born charges with their ground state (4 atoms, 432 k-points, 576-point k-mesh for the field's response in a reduced basis): 63 s on 4 vCPUs (AMD EPYC).", "The learned potential PET-OMAD, relaxation, and quasi-harmonic phonons in supercells (4-atom unit cell): 50 s on 4 vCPUs (AMD EPYC).", "Our DFT code, r²SCAN single point with band energies, 7 runs (4 atoms, 256 k-points): from 2 s (bands at 50 k-points) to 2 s (bands at 59 k-points) on 4 vCPUs (AMD EPYC), summing to 14 s.", "The learned potential PET-MAD, relaxation, and quasi-harmonic phonons in supercells (4-atom unit cell): 43 s on 4 vCPUs (AMD EPYC)."]}}